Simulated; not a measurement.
{"formula": "Hf2ZrNiIr2Al3", "space_group": "Amm2", "property": "plasma frequency and Fermi velocity", "method": {"name": "r²SCAN", "program": "The DFT code and BoltzTraP2 26.3.1", "known_error": "In our tests on 28 metals, its plasma frequencies missed the measured ones by 13% in the median and were mostly too high, most of all in the magnets Fe and FeSn, at 1.7 and 2.6 times the measured."}, "notes": ["BoltzTraP2 interpolated the bands from 228 irreducible k-points. The sums over the Fermi surface are at 300 K, without spin–orbit coupling. The plasma frequency is Drude's, unscreened. All electrons are taken to have one mean free path λ, which isn't calculated. Correlations that make electrons heavier are left out."], "structure": {"cell": {"a": 3.431, "b": 12.307, "c": 7.077}, "sites": [["Hf", "4d", 0, 0.2015, 0], ["Zr", "2a", 0, 0, 0.3947], ["Ni", "2a", 0, 0, 0.8001], ["Ir", "4e", 0.5, 0.1679, 0.298], ["Al", "2b", 0.5, 0, 0.0455], ["Al", "4e", 0.5, 0.1238, 0.6759]], "relaxed_in": "r²SCAN", "starting_structure": "a calculated one from the Open Quantum Materials Database"}, "values": {"plasma_frequency_eV": 3.67, "rms_fermi_velocity_1e5_m_per_s": 4.41, "resistivity_times_mean_free_path_1e-16_ohm_m2": 18.3, "lowest_plasma_frequency_eV": 1.79, "highest_plasma_frequency_eV": 5.82, "resistivity_times_mean_free_path_along_best_axis_1e-16_ohm_m2": 7.72, "resistivity_times_mean_free_path_along_worst_axis_1e-16_ohm_m2": 59.4}, "ground_state": {"method": "r²SCAN", "program": "dft", "energy_above_hull_meV_per_atom": 9, "magnetic_order": "none"}, "notes_on_the_results": {"notes": ["The plasma frequency is 5.82 eV along a, 1.82 along b and 1.79 along c, with a root mean square of 3.67. On their own k-mesh, these sums have 0.44 states per eV and atom at the Fermi level.", "The resistivity times λ is 7.72 × 10⁻¹⁶ Ω m² along a, 57.7 along b and 59.4 along c, with a harmonic mean of 18.3."]}, "run_times": {"this_property": ["r²SCAN single point with band energies (9 atoms, 288 k-points, bands at 100 k-points): 37 s on 4 vCPUs (AMD EPYC).", "r²SCAN single point with band energies, 2 runs (9 atoms, 288 k-points): 15 s (bands at 228 k-points) and 20 s (bands at 320 k-points) on 16 vCPUs (AMD EPYC).", "BoltzTraP2, band interpolation and Boltzmann transport, 2 runs (9 atoms, 6 bands): 4 s (100 irreducible k-points) and 4 s (228 irreducible k-points) on 4 vCPUs (AMD EPYC).", "Together these used 12 vCPU-minutes."]}}